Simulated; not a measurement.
{"formula": "MgPd3O6", "space_group": "Cmmm", "property": "lattice thermal conductivity", "of": {"temperature_K": 600}, "method": {"name": "the phonons' Boltzmann equation with three-phonon, four-phonon and isotope scattering, and wave-like tunnelling between branches, on forces from r²SCAN", "program": "The DFT code, phono3py 4.13 and FourPhonon 1.3, with our own scripts for the force constants", "known_error": "In our test of r²SCAN near 300 K on 44 crystals that are bonded in three dimensions, it lay typically 13% above single crystals' measured values and 50% above polycrystals', and one in ten was off by a factor of 2."}, "notes": ["The conductivity is a mean over directions, for the perfect lattice as it is at 0 K, whether or not that survives to this temperature.", "The force constants were fitted to the forces in 128 randomly displaced supercells, with Born charges found by perturbation theory with r²SCAN.", "The strongest bonds set the cubic forces' share, which says little of a loosely held atom.", "The carriers' medians are weighted by the heat that each mode carries, and that of the free path needn't be the product of the other two. These medians follow whichever modes still carry the heat, so more scattering can raise them.", "Branches are counted from the lowest at each wavevector.", "The phonons' mesh has 910 wavevectors, and a listed mode's share of the heat is that of all its equivalent wavevectors together. The modes nearest Γ also stand for the longer waves that the mesh misses, so their shares, and those of the lowest frequencies, depend on the mesh. The four-phonon rates are sampled at random, so the lifetime and share of a mode that is scattered mostly that way can be far off.", "Tunnelling between branches is in the conductivity, and is left out of the shares of the heat and of the medians.", "The crystal is taken as perfectly ordered, and any mixing of its elements on one kind of site, as in a solid solution, would usually lower the conductivity, and greatly if their masses differ widely.", "An element's sites are numbered in the order in which the structure lists them.", "Wavevectors q are in the reciprocal axes of the conventional cell. After ≡ comes the shortest equivalent one."], "caution": "The crystal's structure or ground state is in some doubt; see the notes after the results.", "values": {"conductivity_W_per_m_K": 12, "conductivity_by_axis_W_per_m_K": {"a": 12, "b": 9.1, "c": 14}, "isotopically_pure_conductivity_W_per_m_K": 12, "conductivity_in_100_nm_grains_W_per_m_K": 7.4, "conductivity_by_axis_within_one_100_nm_grain_W_per_m_K": {"a": 6.9, "b": 6.1, "c": 9.2}, "frequency_below_which_heat_is_carried_in_100_nm_grains_cm-1": {"50%": 113, "90%": 394}, "percent_of_heat_by_the_lowest_three_branches_in_100_nm_grains": 60, "lattice_thermal_diffusivity_mm2_per_s": 3.3, "isochoric_heat_capacity_MJ_per_m3_K": 3.46, "heat_carriers": {"median_free_path_nm": 40, "median_speed_km_per_s": 3.5, "median_lifetime_ps": 8.7, "percent_of_heat_capacity_that_carries_half_the_heat": 0.89}, "frequency_below_which_heat_is_carried_cm-1": {"50%": 80, "90%": 286}, "percent_of_heat_by_frequency_cm-1": {"0 to 50": 26, "50 to 100": 31, "100 to 150": 18, "150 to 200": 7, "200 to 250": 5, "250 to 300": 4, "300 to 350": 1, "350 to 400": 1, "400 to 450": 1, "450 to 500": 1, "over 500": 4}, "percent_of_heat_by_branch": {"1": 20, "2": 30, "3": 24, "4": 5, "5": 2, "6": 2, "7 to 30": 18}, "modes_that_carry_the_most_heat": [{"branch": 1, "at": "q = (1/7, 0, 0)", "equivalent_wavevectors": 2, "frequency_cm-1": 22, "speed_km_per_s": 3.3, "lifetime_ps": 360, "percent_of_heat": 4.8}, {"branch": 2, "at": "q = (0, 0, 1/13)", "equivalent_wavevectors": 2, "frequency_cm-1": 26, "speed_km_per_s": 3.2, "lifetime_ps": 270, "percent_of_heat": 4.6}, {"branch": 3, "at": "q = (0, 0, 1/13)", "equivalent_wavevectors": 2, "frequency_cm-1": 54, "speed_km_per_s": 6.3, "lifetime_ps": 48, "percent_of_heat": 3.1}, {"branch": 3, "at": "q = (0, 1/5, 0)", "equivalent_wavevectors": 2, "frequency_cm-1": 49, "speed_km_per_s": 7.1, "lifetime_ps": 45, "percent_of_heat": 2.9}, {"branch": 3, "at": "q = (1/7, 0, 1/13)", "equivalent_wavevectors": 4, "frequency_cm-1": 68, "speed_km_per_s": 6.2, "lifetime_ps": 28, "percent_of_heat": 2.7}, {"branch": 2, "at": "q = (0, 1/5, 1/13)", "equivalent_wavevectors": 4, "frequency_cm-1": 40, "speed_km_per_s": 4.0, "lifetime_ps": 52, "percent_of_heat": 2.0}, {"branch": 2, "at": "q = (1/7, 1/5, 0)", "equivalent_wavevectors": 4, "frequency_cm-1": 37, "speed_km_per_s": 3.9, "lifetime_ps": 46, "percent_of_heat": 1.5}, {"branch": 2, "at": "q = (1/7, 1/5, 1/13)", "equivalent_wavevectors": 8, "frequency_cm-1": 47, "speed_km_per_s": 3.8, "lifetime_ps": 24, "percent_of_heat": 1.5}], "heat_capacity_weighted_anharmonic_linewidth_percent_of_frequency": 2.7, "that_linewidth_without_four_phonon_scattering_percent": 1.6, "cubic_forces_at_classical_thermal_displacements_percent_of_harmonic": 18, "four_phonon_percent_of_heat_carrying_phonons_scattering": 16, "tunnelling_percent_of_conductivity": 4}, "structure": {"cell": {"a": 7.088, "b": 9.879, "c": 3.13}, "sites": [["Mg", "2a", 0, 0, 0], ["Pd", "2b", 0.5, 0, 0], ["Pd", "4f", 0.25, 0.25, 0.5], ["O", "4j", 0, 0.1496, 0.5], ["O", "8p", 0.2104, 0.3734, 0]], "relaxed_in": "r²SCAN", "starting_structure": "a calculated one from the Open Quantum Materials Database"}, "ground_state": {"method": "r²SCAN", "program": "dft", "energy_above_hull_meV_per_atom": 0, "magnetic_order": "none"}, "notes_on_the_results": {"notes": ["The conductivity would be 24% higher without four-phonon scattering, and unchanged in the relaxation-time approximation.", "Our own correction for the longest sound waves, which phono3py's mesh samples poorly, gives 13% of the conductivity.", "The grains' walls are taken to scatter every phonon. The conductivity in grains includes 0.41 W/(m K) of tunnelling, which was calculated again with the walls' scattering added to the modes' widths. The values by axis within one grain include tunnelling.", "Tunnelling isn't calculated again for the mean values without four-phonon scattering and with one isotope of each element, but is held at 0.41 W/(m K).", "By the fitted force constants, the lowest optical mode at Γ is 154 cm⁻¹, moving the atoms mostly along c, with 84% of its kinetic energy on Pd (84% on Pd2) and 16% on O (16% on O2); and the lowest mode of the waves that double the cell, at the zone-boundary point q = (1, 0, 0) ≡ (0, 1, 0), is 57 cm⁻¹, moving the atoms mostly along c, with 74% of its kinetic energy on Pd (74% on Pd2) and 26% on O (21% on O2). A mode can be low because its atoms are heavy, so these shares needn't show which atom is held most loosely.", "A separate calculation of its harmonic spectrum, by frozen waves, found no imaginary mode at its own wavevectors.", "The remaining notes are on the crystal's structure and ground state.", "In r²SCAN, a gap as narrow as this crystal's is often half the real one, or less."]}, "run_times": {"this_property": ["Drawing of randomly displaced supercells: 2 s on 4 vCPUs (AMD EPYC).", "r²SCAN single point, 98 runs: from 5 s (50 atoms, 12 k-points) to 21 s (50 atoms, 36 k-points) on 16 vCPUs, summing to 17 min.", "r²SCAN single point, 34 runs: from 17 s (30 atoms, 18 k-points) to 27 s (30 atoms, 3×3×3 k-mesh) on 4 vCPUs (AMD EPYC), summing to 12 min.", "r²SCAN DFPT permittivity and Born charges with their ground state (10 atoms, 360 k-points, further k-points of its own for the field's response): 53 s on 16 vCPUs (AMD EPYC).", "phono3py and FourPhonon, phonon Boltzmann transport with three-phonon scattering and randomly sampled four-phonon processes, after a fit of force constants to given forces (10 atoms, 910 three-phonon q-points): 3.3 min on 16 vCPUs (Intel Xeon).", "Together these used 6.5 vCPU-hours."]}}